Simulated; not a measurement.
{"formula": "RbKBeI4", "space_group": "P2_1/m", "property": "effective masses", "method": {"name": "r²SCAN+rVV10 without spin–orbit coupling or phonons, as the bare bands' conductivity masses, averaged over each edge's carriers at 300 K", "program": "The DFT code and BoltzTraP2 26.3.1", "known_error": "In our tests against HSE06 with spin–orbit coupling, r²SCAN's mean masses were 8% off for the electrons of 12 semiconductors and 13% off for the holes of nine, which were mostly too light."}, "notes": ["A carrier's mass is the harmonic mean over directions.", "The distance to the next band is the least at one k-point, among the states within 0.1 eV of the edge.", "Spin–orbit coupling on its heavy atoms can change the masses markedly.", "The remaining notes are on the crystal's structure and ground state.", "The gap of a halide in r²SCAN+rVV10 is typically 25 to 35% too narrow, by our tests.", "With spin–orbit coupling a gap in r²SCAN+rVV10 is usually too narrow, so it needn't be nearer the real one than the gap without."], "structure": {"cell": {"a": 7.286, "b": 7.852, "c": 10.095, "beta": 109.93}, "sites": [["Rb", "2e", 0.1879, 0.25, 0.4096], ["K", "2e", 0.3062, 0.25, 0.9644], ["Be", "2e", 0.6888, 0.25, 0.7867], ["I", "2e", 0.8631, 0.25, 0.0405], ["I", "2e", 0.9091, 0.25, 0.6534], ["I", "4f", 0.5188, 0.5017, 0.2724]], "relaxed_in": "r²SCAN+rVV10", "starting_structure": "a calculated one from the Alexandria database"}, "values": {"electron_mass_mₑ": 0.41, "electron_masses_by_direction_mₑ": {"at 13° from c": 0.34, "along b": 0.43, "at 13° from the normal to the bc plane": 0.5}, "electron_density_of_states_mass_mₑ": 0.4, "effective_density_of_conduction_states_at_300_K_per_cm3": 6.3e+18, "conduction_bottom_at": "Γ", "distance_to_the_next_conduction_band_eV": 0.27, "hole_mass_mₑ": 1.3, "hole_masses_by_direction_mₑ": {"along b": 0.48, "at 20° from [101]": 6.9, "along [10−1]": 21}, "hole_density_of_states_mass_mₑ": 3.6, "effective_density_of_valence_states_at_300_K_per_cm3": 1.7e+20, "valence_top_at": "Γ", "distance_to_the_next_valence_band_eV": 0.01}, "ground_state": {"method": "r²SCAN+rVV10", "program": "dft", "energy_above_hull_meV_per_atom": 0, "magnetic_order": "none"}, "run_times": {"this_property": ["r²SCAN+rVV10 single point with band energies, 6 runs (14 atoms, 24 k-points): from 7 s (bands at 35 k-points) to 77 s (bands at 256 k-points) on 16 vCPUs, summing to 4.3 min.", "BoltzTraP2, band interpolation and Boltzmann transport (14 atoms, 10 bands, 736 irreducible k-points): 15 s on 4 vCPUs (AMD EPYC).", "Together these used 70 vCPU-minutes."]}}